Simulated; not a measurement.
{"formula": "C18H20N2NiO4", "space_group": "P-1", "property": "Bader charges", "method": {"name": "r²SCAN+rVV10, with Bader's analysis of the density", "program": "our DFT code", "known_error": "In our tests on over 100 crystals, our DFT code's and VASP's mean charges of an element differed by 0.01 e in the median, and by about 0.3 e at most, in perchlorates, where our DFT code's match a calculation with all the electrons."}, "notes": ["Sites are numbered by element in the order of the structure's list, and are given only where an element's atoms differ by 0.05 e or more.", "A Bader charge is not an oxidation state: in a salt it's usually smaller, and in an alloy it also counts how the atoms share the space.", "Our own script averages the atoms' charges, and gives any maximum of the density on a bond between two like atoms of a non-metal or metalloid to those atoms."], "caution": "The crystal's structure or ground state is in some doubt; see the notes after the results.", "values": {"mean_charges_e": {"N": -0.69, "H": 0.1, "Ni": 1.06, "C": 0.12, "O": -0.98}, "charges_of_unlike_sites_e": {"H1": 0.01, "H2": 0.64, "H3": 0.02, "H4": 0.03, "H5": 0.05, "H6": 0.05, "H7": 0.06, "H8": 0.05, "H9": 0.06, "H10": 0.07, "C1": -0.02, "C2": 0.01, "C3": 0.64, "C4": -0.06, "C5": -0.03, "C6": 0.61, "C7": -0.04, "C8": 0.0, "C9": -0.02, "O1": -1.19, "O2": -0.77}, "mean_basin_volumes_Å3": {"N": 11.0, "H": 5.9, "Ni": 11.4, "C": 9.5, "O": 14.3}}, "structure": {"cell": {"a": 6.191, "b": 7.85, "c": 8.48, "alpha": 72.81, "beta": 80.21, "gamma": 85.88}, "sites": [["N", "2i", 0.2089, 0.9093, 0.8563], ["H", "2i", 0.0149, 0.5353, 0.3467], ["H", "2i", 0.0274, 1.0172, 0.7018], ["H", "2i", 0.0684, 0.5642, 0.1298], ["H", "2i", 0.0799, 0.6222, 0.7358], ["H", "2i", 0.2387, 0.3529, 1.0363], ["H", "2i", 0.2842, 0.1836, 0.2592], ["H", "2i", 0.3099, 0.7985, 0.4429], ["H", "2i", 0.3371, 0.367, 0.524], ["H", "2i", 0.458, 0.3558, 0.2512], ["H", "2i", 0.5022, 0.8633, 0.6188], ["Ni", "1a", 0, 0, 0], ["C", "2i", 0.0542, 0.4797, 0.7584], ["C", "2i", 0.2639, 0.3733, 0.7789], ["C", "2i", 0.3345, 0.8184, 0.1835], ["C", "2i", 0.3384, 0.319, 0.9317], ["C", "2i", 0.3928, 0.3282, 0.6444], ["C", "2i", 0.3974, 0.8285, 0.88], ["C", "2i", 0.4102, 0.7642, 0.3381], ["C", "2i", 0.4628, 0.7765, 0.0442], ["C", "2i", 0.4524, 0.2135, 0.2622], ["O", "2i", 0.1466, 0.9081, 0.1758], ["O", "2i", 0.1641, 0.9426, 0.6953]], "relaxed_in": "r²SCAN+rVV10", "starting_structure": "a measured one from the Crystallography Open Database"}, "ground_state": {"method": "r²SCAN+rVV10", "program": "our DFT code", "energy_above_hull_meV_per_atom": 212, "magnetic_order": "none"}, "notes_on_the_results": {"notes": ["The basins leave out 2% of the cell, where the density is under 0.001 electrons per bohr³.", "The remaining notes are on the crystal's structure and ground state.", "Its volume ends 7% smaller than in the measured structure from which it began. The calculation leaves out thermal and zero-point expansion.", "In our tests on crystals of molecules, so narrow a gap in r²SCAN+rVV10 was typically 40 to 50% narrower than HSE06's."]}, "run_times": {"this_property": ["Our DFT code, r²SCAN+rVV10 single point with Bader charges (45 atoms, 112 k-points): 26 s on 16 vCPUs (AMD EPYC)."]}}